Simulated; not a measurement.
{"property": "formation energy and charge levels of a defect in a 2D semiconductor or insulator", "host": "monolayer ZrNCl (β)", "formula": "ZrNCl", "defect": "an adatom of H", "symbol": "H_ad", "series": ["Adatoms on monolayer ZrNCl, with what is put in changing", "Monolayers with H as an adatom, with the host changing"], "method": "Plane-wave PAW DFT in our DFT code, on a free-standing monolayer that repeats only in its plane, with no symmetry and no vibrations. r²SCAN+rVV10 made 90 rough relaxations in a cell of 72 sites at one k-point, from different sites, remade bonds, random moves and net spins, and from the lowest neutral shapes among 120 relaxations in the learned potential PET-MAD and in another. r²SCAN+rVV10 relaxed the lowest few at each charge in the main cell of 162 sites at Γ, and HSE06, which has no dispersion here, relaxed the lowest few of those, and each charge's shape at the next. r²SCAN+rVV10 also tried HSE06's lowest. rev-vdW-DF2 relaxed only r²SCAN+rVV10's lowest, or failing that HSE06's. Each of these three functionals has its own lattice, which is held. Forces were brought under 0.025 eV/Å. The charges from −2 to +2 were tried. The screened hybrid is a single point on HSE06's structure. It is r²SCAN with a share of exact exchange that follows the sheet's calculated screening, from 16% at short range to 100% at long range. Spin–orbit coupling is only in the values that name it, which are single points with any moment along the normal. Each listed charge's lowest state in the main cell was tested by our DFT code's search for lower electronic states. A charged cell is corrected to a lone defect by our own form of the dielectric-slab correction (after Komsa and others, Phys. Rev. X 4, 031044), with r²SCAN+rVV10's static polarisabilities and the far atoms' potentials.", "lab_check_and_known_error": "This kind missed its lab check for levels, sites and ionisation energies, and passed it for the type of doping. The levels were measured by tunnelling in Mo and W dichalcogenides on substrates, while these sheets are free, and are themselves uncertain by 0.1 to 0.35 eV. With spin–orbit shifts added, HSE06's one-electron levels missed 21 measured depths by 0.30 eV on average (14% of the gap, against a mark of 10%), mostly by being shallower, and ordered 87% of clearly different pairs rightly. Its charge transition levels missed 12 by 0.29 eV (15%), the screened hybrid's by 0.27 (14%), and both ordered only 55% rightly. HSE06 had the measured type of doping in 24 of 26 cases, and the site, shape or spin in 10 of 14, some of them measured on thicker crystals, and two hosts' ionisation energies missed by 3% on average. Before doubtful measurements were set aside those were 25 of 29, 10 of 15 and, for three hosts, 6%. No formation energy was checked against a measurement. In r²SCAN+rVV10, and mostly in Mo and W dichalcogenides, a cell about twice as large moved formation energies and levels by 0.02 eV on average (under 1% of the mean energy or gap), though a shallow carrier's can move by 0.2. In that functional VASP repeated 49 formation energies to 0.02 eV on average (0.7% of their mean size), and 99 levels to under 0.01 eV (0.3% of the gap). In 59 cases from across this kind, a search with three times the starts found an HSE06 state that was over 0.1 eV lower (4% of a typical gap) at 10 of 195 charges, by up to 0.85 eV, though at none in a Mo or W dichalcogenide.", "definitions": "A defect counts as named while its guests stay near their sites and no other atom leaves its own by most of a bond. Other defects of the same atoms, such as swaps, weren't searched in full. Charge transition levels are thermodynamic, between the lowest shapes and spins found at each charge, and include the weakly screened energy of charging a sheet in vacuum. Of the band gaps, only the screened hybrid's and G₀W₀'s have that energy too, so a level just beyond another method's edge (a negative depth) can be inside a free sheet's gap. The screened hybrid's depths can be a few tenths of an eV too large, as its gap is mostly wider than G₀W₀'s and lacks spin–orbit coupling. A substrate or a dielectric would narrow the gap, and make donors and acceptors shallower. A carrier spreads over the cell if its mean weight on the outer half of the atoms is over 60% of that on all. A charge that is only such a carrier isn't counted, and a method that doesn't hold a charge has no value for its levels. A defect that is positive at mid-gap acts as a donor, and one that is negative as an acceptor, while a neutral one may still be a deep trap. There two charges are given where a level lies within 0.1 eV, and a neutral defect's spread carrier counts as given up. The screening length is 2π times the in-plane polarisability. One-electron levels are Kohn–Sham eigenvalues above that method's valence band, aligned by the far atoms with no charge correction. They're among the ten bands on either side of the last filled one, less those that spread over the cell. Without spin or spin–orbit coupling each holds two electrons. HSE06's solid reservoirs have r²SCAN+rVV10's cells, which are scaled to its own minimum unless they hold layers, chains or molecules. In a limit that is rich in one of the host's elements, the monolayer sets the other's, and no further compound is considered. A method in which the monolayer is unstable against its elements has no such limits. Heights count from the bent sheet, and nearest atoms are in Å from the defect's middle, with z along the normal. Moments are Hirshfeld's. A small v is a vacancy.", "notes": ["In HSE06 and r²SCAN+rVV10 neutral H_ad is metastable, since the same atoms are lower as another defect, which is described at the end. No barrier between them was calculated, and no other neutral value is of that form.", "H_ad(0) is counted, in r²SCAN+rVV10 and the runs that start from it, with another shape. There: One H lies 0.72 Å beyond the sheet's outer plane of atoms, leaning from its nearest atom, with 1 Cl at 1.32 Å. Of the host's atoms, these have drawn apart: Cl–Zr from 2.75 to 3.28 Å and Cl–Zr from 2.75 to 3.41 Å.", "At the charge +2, r²SCAN+rVV10 didn't hold a further hole at the defect.", "At the charge -2, r²SCAN+rVV10 didn't hold a further electron at the defect."], "host_values": {"lattice_constants_Å": {"HSE06": [3.604], "r²SCAN+rVV10": [3.604], "rev-vdW-DF2": [3.609]}, "bonds_in_HSE06_Å": {"Zr–N": [2.13, 2.15], "Zr–Cl": [2.75]}, "band_gap_eV": {"HSE06": 2.89, "screened hybrid": 3.88, "r²SCAN+rVV10": 2.19, "rev-vdW-DF2": 1.91, "r²SCAN+rVV10 with spin–orbit coupling": 2.19, "G₀W₀ from r²SCAN, on HSE06's structure": 3.54}, "valence_band_from_the_vacuum_eV": {"HSE06": -7.43, "screened hybrid": -7.97, "r²SCAN+rVV10": -6.95, "rev-vdW-DF2": -6.88, "r²SCAN+rVV10 with spin–orbit coupling": -6.95}, "static_screening_length_in_r²SCAN+rVV10_Å": 63.2, "carriers_trapped_by_the_perfect_sheet": {"about": "In the same cells and methods, the sheet with no defect was searched for a pair of holes or of electrons that traps itself, from joined atoms and broken bonds, and in HSE06 for a single carrier, from a few distortions. A positive depth means that they are lower trapped than in the band, and a negative one that the state is metastable. No barrier to trapping was calculated, and none of this was checked against a measurement.", "states": [{"carriers": "two holes", "structure_in_HSE06": "Of the host's atoms, these have drawn together: N–N from 2.69 to 1.55 Å.", "transition": "(+2/0)", "above_the_valence_band_eV": {"HSE06": -0.13, "screened hybrid": 0.3, "r²SCAN+rVV10": -0.67}}]}, "formation_energy_eV_per_formula_unit": {"HSE06": -5.98, "r²SCAN+rVV10": -6.49, "rev-vdW-DF2": -5.94}}, "formation_energy_when_neutral_eV": {"caution": "Some of these results are doubtful; see the notes after them.", "from H₂ gas": {"HSE06": 2.26, "r²SCAN+rVV10": 2.24, "rev-vdW-DF2": 2.06}, "notes_on_the_results": {"caution": ["The defect overlaps its images, so this value depends on the cell's size. In r²SCAN+rVV10 it moves by +0.25 eV from Γ to the zone's boundary. In r²SCAN+rVV10 and rev-vdW-DF2 a carrier spreads over the cell, unlike in HSE06. At the charge 0, r²SCAN+rVV10 has another shape or spin than HSE06, and rev-vdW-DF2 starts from that. At the charge 0 the same atoms were 0.9 eV lower as another defect, in HSE06, which isn't counted."]}}, "energy_released_as_the_free_neutral_atom_joins_the_sheet_eV": {"HSE06": 0.0, "r²SCAN+rVV10": 0.09, "rev-vdW-DF2": 0.37}, "charge_with_the_Fermi_level_at_mid_gap": {"HSE06": "+1", "screened hybrid": "+1", "r²SCAN+rVV10": "+1", "rev-vdW-DF2": "+1"}, "charges_stable_within_the_gap": {"HSE06": [1, 0], "screened hybrid": [1, 0, -1]}, "charge_transition_levels": [{"transition": "(+1/0)", "caution": "Some of these results are doubtful; see the notes after them.", "from_the_vacuum_eV": {"HSE06": -4.96, "screened hybrid": -5.06, "r²SCAN+rVV10": -5.09, "rev-vdW-DF2": -5.3, "r²SCAN+rVV10 with spin–orbit coupling": -5.09}, "above_the_valence_band_eV": {"HSE06": 2.47, "screened hybrid": 2.91, "r²SCAN+rVV10": 1.85, "rev-vdW-DF2": 1.57, "r²SCAN+rVV10 with spin–orbit coupling": 1.85}, "below_the_conduction_band_eV": {"HSE06": 0.42, "screened hybrid": 0.97, "r²SCAN+rVV10": 0.34, "rev-vdW-DF2": 0.34, "r²SCAN+rVV10 with spin–orbit coupling": 0.34}, "notes_on_the_results": {"caution": ["The defect overlaps its images, so this value depends on the cell's size. In r²SCAN+rVV10 it moves by +0.24 eV from Γ to the zone's boundary. In r²SCAN+rVV10, rev-vdW-DF2 and r²SCAN+rVV10 with spin–orbit coupling a carrier spreads over the cell, unlike in HSE06. At the charge 0, r²SCAN+rVV10 has another shape or spin than HSE06, and rev-vdW-DF2 starts from that. At the charge +1 the same atoms were 1.0 eV lower as another defect, in r²SCAN+rVV10's rough search, which isn't counted. At the charge 0 the same atoms were 0.9 eV lower as another defect, in HSE06, which isn't counted."]}}, {"transition": "(0/-1)", "caution": "Some of these results are doubtful; see the notes after them.", "from_the_vacuum_eV": {"HSE06": -4.31, "screened hybrid": -4.4, "r²SCAN+rVV10": -4.36, "rev-vdW-DF2": -4.4, "r²SCAN+rVV10 with spin–orbit coupling": -4.36}, "above_the_valence_band_eV": {"HSE06": 3.12, "screened hybrid": 3.57, "r²SCAN+rVV10": 2.58, "rev-vdW-DF2": 2.48, "r²SCAN+rVV10 with spin–orbit coupling": 2.58}, "below_the_conduction_band_eV": {"HSE06": -0.23, "screened hybrid": 0.31, "r²SCAN+rVV10": -0.39, "rev-vdW-DF2": -0.57, "r²SCAN+rVV10 with spin–orbit coupling": -0.39}, "notes_on_the_results": {"caution": ["The defect overlaps its images, so this value depends on the cell's size. In r²SCAN+rVV10 it moves by -0.24 eV from Γ to the zone's boundary. In r²SCAN+rVV10, rev-vdW-DF2 and r²SCAN+rVV10 with spin–orbit coupling a carrier spreads over the cell, unlike in HSE06. At the charge 0, r²SCAN+rVV10 has another shape or spin than HSE06, and rev-vdW-DF2 starts from that. At the charge -1 the carrier is lower when spread over the cell in HSE06, where a higher state that holds it is counted. At the charge 0 the same atoms were 0.9 eV lower as another defect, in HSE06, which isn't counted. At the charge -1 the same atoms were 0.4 eV lower as another defect, in r²SCAN+rVV10's rough search, which isn't counted."]}}], "agreement_of_the_methods": "HSE06, r²SCAN+rVV10 and rev-vdW-DF2 agree on the sign of the formation energy from the elements, and span 0.20 eV, or 9% of the largest. HSE06, screened hybrid, r²SCAN+rVV10 and rev-vdW-DF2 agree on its charge at mid-gap. From the vacuum, the 4 functionals' (+1/0) levels span 0.34 eV, or 12% of HSE06's gap. From the vacuum, the 4 functionals' (0/-1) levels span 0.09 eV, or 3% of HSE06's gap.", "states": [{"charge": 1, "method": "HSE06", "net_spin_μB": 0, "structure": "One H lies 0.97 Å beyond the sheet's outer plane of atoms, leaning from its nearest atom, with 1 Cl at 1.30 Å. Of the host's atoms, these have drawn apart: Cl–Zr from 2.75 to 3.29 Å, Cl–Zr from 2.75 to 3.45 Å and Cl–Zr from 2.75 to 3.51 Å.", "Bader_charges_e": ["H +0.36"], "one_electron_levels_in_the_gap_eV": {"HSE06": [], "r²SCAN+rVV10 with spin–orbit coupling": []}, "charge_correction_eV": 0.91, "nearest_atoms": ["H 0.00 0.00 4.10", "Cl -0.67 1.10 3.91", "Cl 0.93 -2.02 3.15", "Cl 2.77 1.08 3.11", "Zr -0.85 -1.09 1.24", "N 0.90 0.05 0.92", "Cl -2.61 -2.05 3.10", "Zr 1.02 2.13 1.27", "Zr 2.76 -1.01 1.32", "N -2.59 0.05 0.91"]}, {"charge": 0, "method": "HSE06", "net_spin_μB": 1, "structure": "One H lies 3.50 Å beyond the sheet's outer plane of atoms, in line with a site of N along the normal, with 3 Zr at 5.70 Å. No covalent bond's length joins the H to the sheet.", "largest_moments_μB": ["H 0.98"], "Bader_charges_e": ["H +0.00"], "one_electron_levels_in_the_gap_eV": {"HSE06": [], "r²SCAN+rVV10 with spin–orbit coupling": []}, "nearest_atoms": ["H 0.00 0.00 6.60", "Cl 1.77 1.05 3.10", "Cl -0.03 -2.08 3.10", "Cl -1.83 1.05 3.10", "Cl 3.58 -2.07 3.10", "Cl -0.03 4.17 3.10", "Cl -3.63 -2.07 3.10"], "next_states_found": [{"higher_by_eV": {"HSE06": 0.02}, "net_spin_μB": 1, "structure": "One H lies 0.88 Å beyond the sheet's outer plane of atoms, leaning from its nearest atom, with 1 Cl at 1.30 Å. Of the host's atoms, these have drawn apart: Cl–Zr from 2.75 to 3.32 Å, Cl–Zr from 2.75 to 3.44 Å and Cl–Zr from 2.75 to 3.54 Å."}]}, {"charge": -1, "method": "HSE06", "net_spin_μB": 0, "structure": "One H lies 0.41 Å beyond the sheet's outer plane of atoms, in line with a site of Zr along the normal, with 1 Zr at 1.80 Å. Of the host's atoms, these have drawn apart: N–Zr from 2.15 to 2.68 Å.", "Bader_charges_e": ["H -0.45"], "one_electron_levels_in_the_gap_eV": {"HSE06": ["0.12: filled, 70% on N, 18% on Cl, 11% on Zr", "1.18: filled, 48% on H, 26% on Cl, 15% on Zr, 11% on N"], "r²SCAN+rVV10 with spin–orbit coupling": ["0.14 (×2): filled", "1.12 (×2): filled"]}, "charge_correction_eV": 0.89, "nearest_atoms": ["H 0.00 0.00 3.57", "Zr 0.00 0.00 1.76", "Cl -2.10 -1.21 3.19", "Cl 0.00 2.43 3.19", "Cl 2.11 -1.21 3.19", "N 0.00 -2.04 0.97", "N -1.77 1.02 0.97", "N 1.77 1.02 0.97", "Cl 0.00 -4.20 3.14", "Cl -3.63 2.10 3.14", "Cl 3.64 2.10 3.14", "Zr -1.80 -3.11 1.34", "Zr -3.59 -0.01 1.34", "Zr 1.81 -3.11 1.34", "Zr -1.79 3.12 1.34", "Zr 3.60 -0.01 1.34", "Zr 1.79 3.12 1.34"]}], "lowest_neutral_shapes_of_the_search": [{"method": "r²SCAN+rVV10, roughly, in the small cell", "above_the_lowest_eV": 0.0, "net_spin_μB": 1, "structure": "One H lies 2.42 Å beyond the sheet's outer plane of atoms, in line with a site of Zr along the normal, with 1 Zr at 4.20 Å. No covalent bond's length joins the H to the sheet."}, {"method": "r²SCAN+rVV10, roughly, in the small cell", "above_the_lowest_eV": 0.0, "net_spin_μB": 1, "structure": "One H lies 2.41 Å beyond the sheet's outer plane of atoms, in line with a site of N along the normal, with 3 Cl at 3.18 Å and 3 Zr at 4.69 Å. No covalent bond's length joins the H to the sheet."}, {"method": "r²SCAN+rVV10, roughly, in the small cell", "above_the_lowest_eV": 0.38, "net_spin_μB": 1, "structure": "One H lies 0.69 Å beyond the sheet's outer plane of atoms, leaning from its nearest atom, with 1 Cl at 1.32 Å. Of the host's atoms, these have drawn apart: Cl–Zr from 2.75 to 3.28 Å and Cl–Zr from 2.75 to 3.41 Å."}], "the_same_neutral_atoms_as_another_defect": {"lower_by_eV": {"HSE06": 0.88, "r²SCAN+rVV10": 0.97}, "method": "HSE06", "net_spin_μB": 1, "structure": "One H lies 2.06 Å from the sheet's middle plane, in line with a site of N along the normal, with 1 N at 1.03 Å and 3 Zr at 2.33 Å."}, "run_times": ["r²SCAN+rVV10 single point in our DFT code (72 atoms): 18 s on 4 vCPUs (AMD EPYC).", "r²SCAN+rVV10 rough relaxations of the search, up to eight in turn, in our DFT code, 17 runs (73 atoms): 120 to 7,759 s each on 4 vCPUs (AMD EPYC, AMD EPYC 9755, Intel Xeon).", "relaxations with a learned potential, and not DFT (73 atoms): 5 s on one shared H100.", "relaxations with the learned potential PET-MAD, and not DFT (73 atoms): 212 s on 16 vCPUs (AMD EPYC).", "r²SCAN+rVV10 single point in our DFT code, 5 runs (162 to 163 atoms): 46 to 243 s each on 16 vCPUs (AMD EPYC, Intel Xeon).", "r²SCAN+rVV10 relaxation in our DFT code, 12 runs (163 atoms): 85 to 3,393 s each on 16 vCPUs (AMD EPYC, Intel Xeon).", "HSE06 single point in our DFT code (162 atoms): 19 s on one H200.", "HSE06 relaxation in our DFT code, 10 runs (163 atoms): 17 to 43 s each on one H100.", "r²SCAN+rVV10 search for a lower electronic state in our DFT code, 5 runs (163 atoms): 218 to 815 s each on 16 vCPUs (AMD EPYC, Intel Xeon).", "HSE06 search for a lower electronic state in our DFT code, 5 runs (163 atoms): 48 to 76 s each on one H100.", "screened hybrid single point in our DFT code (162 atoms): 34 s on one H200.", "screened hybrid single point with a search for a lower electronic state in our DFT code, 3 runs (163 atoms): 63 to 127 s each on one H100.", "rev-vdW-DF2 single point in our DFT code (162 atoms): 36 s on 16 vCPUs (AMD EPYC).", "rev-vdW-DF2 relaxation with a search for a lower electronic state in our DFT code, 3 runs (163 atoms): 76 to 640 s each on 16 vCPUs (AMD EPYC, Intel Xeon).", "r²SCAN+rVV10 spin–orbit single point in our DFT code (162 atoms): 17 s on one H200.", "r²SCAN+rVV10 spin–orbit single point with a search for a lower electronic state in our DFT code, 3 runs (163 atoms): 23 to 61 s each on one H100."]}